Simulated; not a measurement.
{"subject": "a clean grain boundary", "material": "Rh (fcc)", "boundary": "Σ9 (114)[1-10] symmetric tilt boundary", "method": "Plane-wave PAW DFT in our DFT code, at 0 K, without vibrations or spin–orbit coupling. The cell is a periodic bicrystal of 54 atoms, with two equivalent boundaries about 12 Å apart. r²SCAN relaxed its atoms (to 0.01 eV/Å, from a shaken start in place of the program's test for saddles) and its third vector, with the other two held at r²SCAN's bulk lattice. The boundary's energy is the bicrystal's excess over the perfect crystal, on the same k-points in the plane. The work of separation is the energy to part one boundary into two faces in the same repeat, so it has no plastic work and no larger reconstruction. The faces are as the cut leaves them, and may keep part of the boundary. r²SCAN relaxed the faces on a coarser mesh, and their energy is on the bicrystal's. The values in PBEsol and RPBE are single points on r²SCAN's structures, scaled evenly to each method's own bulk volume. The bicrystal's mesh has 112 k-points, a Gaussian smearing of 0.15 eV is extrapolated to none, and the smooth cutoff's middle is 450 eV in r²SCAN, 450 eV in PBEsol and 450 eV in RPBE. The search for lower electronic states was on for these energies.", "search": "Potentials only proposed the structures. 1,774 trials, many with annealing, varied the grains' slide and the boundary's number of atoms, in repeats of up to 3 coincidence cells. Most ran on the learned potential NEP89, and the learned potential PET-MAD ranked the best. The first two searches, which were independent, ended on the same energy. r²SCAN relaxed 3 candidates, and this is the lowest that ended soundly, or the simplest within 0.003 J/m² plus 0.7% of it. The cut is the weakest that the potential found among 36 flat and wavy ones, with the two weakest compared in r²SCAN.", "lab_check": "This sort missed its lab check, of clean boundaries in metals. The median of three of our higher-energy boundaries stood for a polycrystal. The energies were measured hot, and ours are at 0 K. Works of separation are unchecked.", "our_tests": "These are of samples from all our crystals. Of 62 boundaries searched again, about three times as long and from other seeds, 4 fell by 3 to 5% in energy and no other by over 1%. In 30, grains 1.7 times as thick changed the energy by 1.3% on average (at most 6.5%), and the excess volume by 0.03 Å (10% of its mean). Relaxing 13 again, with no symmetry and the program's own tolerances and test for saddles, left 12 within 0.5%, while one grain of the other transformed. On six, VASP's r²SCAN was within 3% of our DFT code's in the work of separation, and in the energy within 4%, or 0.003 J/m² for a twin of 0.02.", "geometry": {"relation": "The upper grain is the lower one turned by 180° about the boundary's normal.", "disorientation_deg": 38.9, "lower_grain's_directions": {"x": "[1-10]", "y": "[22-1]"}, "r²SCAN_lattice_constants_A": [3.801, 3.801, 3.801], "in_series": ["symmetric tilt about [1-10], at 38.9° (the tilt angle, which is 0° on (001))", "the misorientation of the (114) twin, on other planes through [1-10], at 0.0° (the plane's inclination to (114))"]}, "boundary_energy_J_m2": {"r²SCAN": 1.258, "PBEsol": 1.342, "RPBE": 1.109}, "work_of_separation_J_m2": {"r²SCAN": 4.35, "PBEsol": 4.74, "RPBE": 3.47}, "agreement": "The methods agree on the sign of the boundary's energy, and span 19% of r²SCAN's value. The methods agree on the sign of the work of separation, and span 29% of r²SCAN's value.", "r²SCAN_form": {"about": "A bond joins atoms within 3.24 Å. An atom is disturbed if its nearest shells, of twelve or more atoms, lie, as a root mean square, over a tenth of the shortest bond from their places in either grain. A hole's radius is the distance from its middle to the nearest nucleus. Counts are for one boundary.", "excess_volume_A3_per_A2": 0.16, "repeat_in_coincidence_cells": 1, "repeat's_area_A2": 30.6, "the_boundary's_plane_is": "a glide plane", "disturbed_atoms_per_nm2": 45.7, "net_bonds_missing_per_nm2": 6.5, "bonds_cut_in_separation_per_nm2": 55.5, "shortest_distances_A": {"bicrystal": {"Rh–Rh": 2.57}, "bulk": {"Rh–Rh": 2.69}}, "roomiest_hole's_radius_A": {"bicrystal": 2.01, "bulk": 1.9}}, "r²SCAN_sites": {"about": "The 11 most disturbed of the boundary's unlike sites, and then the bulk's.", "columns": ["element", "height_over_the_boundary_A", "in_each_repeat", "bonds", "shortest_bond_A", "mean_bond_A", "voronoi_volume_A3", "bader_charge_e"], "rows": [["Rh", 0.66, 2, 11, 2.57, 2.67, 13.9, 0.0], ["Rh", 1.73, 2, 12, 2.59, 2.69, 13.7, -0.02], ["Rh", 0.06, 2, 12, 2.59, 2.71, 14.0, -0.02], ["Rh", 2.24, 2, 11, 2.57, 2.65, 13.7, 0.01], ["Rh", 3.2, 2, 11, 2.57, 2.64, 13.6, 0.0], ["Rh", 1.08, 2, 12, 2.57, 2.72, 14.1, 0.0], ["Rh", 2.22, 2, 13, 2.69, 2.81, 15.2, 0.0], ["Rh", 3.37, 2, 12, 2.65, 2.69, 13.7, 0.01], ["Rh", 3.84, 2, 12, 2.59, 2.71, 14.0, 0.0], ["Rh", 4.44, 2, 12, 2.64, 2.67, 13.4, -0.01], ["Rh", 4.65, 2, 12, 2.59, 2.71, 14.0, 0.01], ["Rh", "bulk", null, 12, 2.69, 2.69, 13.7, 0.0]]}, "r²SCAN_other_forms": [{"repeat_in_coincidence_cells": 1, "boundary_energy_J_m2": 1.289, "excess_volume_A3_per_A2": 0.17}, {"repeat_in_coincidence_cells": 1, "boundary_energy_J_m2": 1.294, "excess_volume_A3_per_A2": 0.29}], "r²SCAN_structure": {"about": "The relaxed bicrystal, in Cartesian Å. One boundary lies at z = 12.25, and the other at about 0.", "cell": [[2.687, 0.0, 0.0], [0.0, 11.402, 0.0], [0.0, 0.0, 24.504]], "atoms": ["Rh 0.67 2.84 0.06", "Rh 0.67 10.68 0.66", "Rh 0.67 6.33 1.08", "Rh 2.02 1.38 1.73", "Rh 2.02 4.12 2.22", "Rh 0.67 8.62 2.24", "Rh 0.67 11.06 3.20", "Rh 2.02 6.62 3.37", "Rh 0.67 2.27 3.84", "Rh 2.02 9.16 4.44", "Rh 0.67 4.73 4.65", "Rh 2.02 0.38 5.33", "Rh 0.67 7.22 5.63", "Rh 2.02 2.85 6.13", "Rh 0.67 9.88 6.63", "Rh 2.02 5.32 6.93", "Rh 0.67 0.97 7.60", "Rh 2.02 7.94 7.81", "Rh 0.67 3.43 8.41", "Rh 2.02 10.48 8.88", "Rh 0.67 6.04 9.06", "Rh 0.67 8.48 10.01", "Rh 2.02 1.58 10.03", "Rh 2.02 4.33 10.53", "Rh 0.67 10.77 11.17", "Rh 0.67 6.42 11.59", "Rh 0.67 2.86 12.19", "Rh 2.02 8.56 12.32", "Rh 2.02 0.72 12.91", "Rh 2.02 5.07 13.33", "Rh 0.67 10.03 13.98", "Rh 0.67 7.28 14.48", "Rh 2.02 2.78 14.49", "Rh 2.02 0.34 15.45", "Rh 0.67 4.78 15.63", "Rh 2.02 9.13 16.10", "Rh 0.67 2.24 16.69", "Rh 2.02 6.68 16.91", "Rh 0.67 11.02 17.58", "Rh 2.02 4.18 17.88", "Rh 0.67 8.55 18.38", "Rh 2.02 1.52 18.88", "Rh 0.67 6.08 19.18", "Rh 2.02 10.43 19.85", "Rh 0.67 3.46 20.06", "Rh 2.02 7.97 20.66", "Rh 0.67 0.92 21.13", "Rh 2.02 5.36 21.31", "Rh 2.02 2.92 22.26", "Rh 0.67 9.82 22.28", "Rh 0.67 7.08 22.78", "Rh 2.02 0.63 23.42", "Rh 2.02 4.98 23.85", "Rh 2.02 8.54 24.44"]}, "notes_on_the_results": {"doubts": ["In r²SCAN the cleaved cell is spin-polarised."]}, "run_times": ["search for the boundary's low forms, on the learned potential NEP89 (in LAMMPS) and the learned potential PET-MAD, 2 runs: 512 to 531 s each on 16 vCPUs (AMD EPYC, Intel Xeon).", "r²SCAN relaxation of the bulk, in our DFT code (1 atoms): 15 s on 16 vCPUs (AMD EPYC).", "r²SCAN relaxation of one form of the boundary, with single points of it and of the perfect crystal, in our DFT code, 3 runs (54 to 56 atoms): 107 to 190 s each on 16 vCPUs (AMD EPYC).", "search for the boundary's lowest vacancy and self-interstitial, on the search's potentials (216 atoms): 150 s on 16 vCPUs (Intel Xeon).", "r²SCAN relaxation of the boundary's supercell, in our DFT code, 2 runs (216 atoms): 87 to 238 s each on 16 vCPUs (AMD EPYC).", "search for the weakest cut, on the learned potential PET-MAD (54 atoms): 63 s on 16 vCPUs (AMD EPYC).", "r²SCAN relaxation and single point of the cleaved cell, in our DFT code, 2 runs (54 atoms): 959 to 1,201 s each on 16 vCPUs (AMD EPYC).", "r²SCAN single points of the bicrystal and the perfect crystal, in our DFT code, 3 runs (54 to 56 atoms): 598 to 1,178 s each on 16 vCPUs (AMD EPYC).", "PBEsol relaxation of the bulk, in our DFT code (1 atoms): 12 s on 16 vCPUs (AMD EPYC).", "PBEsol single points of the bicrystal and the perfect crystal, in our DFT code (27 atoms): 260 s on 16 vCPUs (AMD EPYC).", "PBEsol single point of the cleaved cell, in our DFT code (54 atoms): 204 s on 16 vCPUs (AMD EPYC).", "RPBE relaxation of the bulk, in our DFT code (1 atoms): 13 s on 16 vCPUs (AMD EPYC).", "RPBE single points of the bicrystal and the perfect crystal, in our DFT code (27 atoms): 871 s on 16 vCPUs (Intel Xeon).", "RPBE single point of the cleaved cell, in our DFT code (54 atoms): 206 s on 16 vCPUs (AMD EPYC)."]}